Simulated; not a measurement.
{"formula": "VOF3", "space_group": "Pca2_1", "property": "refractive index and optical absorption", "method": {"name": "r²SCAN+rVV10 by independent particles, moved to HSE06's gap, without excitons, local fields, phonons or spin–orbit coupling", "program": "dft", "known_error": "In our tests on 54 crystals with direct gaps over 1.2 eV, it missed the refractive index measured below the gap by 3% on average, while Abbe numbers were about a quarter too high, and absorption near the edge was often only half the measured."}, "notes": ["Local fields would lower the index and the absorption most for light polarised perpendicular to its chains.", "The onsets share the error of HSE06's gap. In our tests on 35 oxides of early transition metals to which it gave over 4 eV, HSE06's gap was always wider than the measured one, mostly an edge of absorption, by 1.0 eV on average.", "Coordinates of k are in the reciprocal axes of the conventional cell.", "The remaining notes are on the crystal's structure and ground state.", "In our tests on thirteen oxides of pentavalent V, the gap in r²SCAN was from 13% narrower than the measured one to 30% wider, and more often wider."], "caution": "The crystal's structure or ground state is in some doubt; see the notes after the results.", "values": {"refractive_index_at_long_wavelengths": 1.72, "electronic_permittivity": 2.95, "refractive_index_at_589_nm": 1.75, "refractive_index_at_589_nm_by_polarisation": {"along a": 1.6, "along b": 1.75, "along c": 1.89}, "birefringence_at_long_wavelengths": 0.276, "birefringence_at_589_nm": 0.294, "abbe_number": 32, "onset_of_direct_absorption_at_1_per_μm_eV": 5.26, "onset_above_band_gap_eV": 0.23, "onset_of_direct_absorption_at_10_per_μm_eV": 5.81, "direct_absorption_at_589_nm_per_μm": 0, "efficiency_of_an_ideal_solar_cell_0.5_μm_thick_by_direct_absorption_percent": 0.0}, "structure": {"cell": {"a": 7.087, "b": 4.869, "c": 8.077}, "sites": [["V", "4a", -0.0194, 0.03, 0], ["O", "4a", 0.0486, 0.8516, 0.3219], ["F", "4a", 0.0843, 0.72, 0.641], ["F", "4a", 0.0703, 0.7009, 0.9792], ["F", "4a", 0.2602, 0.1406, 0.5355]], "relaxed_in": "r²SCAN+rVV10", "starting_structure": "a calculated one from the Materials Project"}, "ground_state": {"method": "r²SCAN+rVV10", "program": "dft", "energy_above_hull_meV_per_atom": 49, "magnetic_order": "none"}, "notes_on_the_results": {"notes": ["Every transition is moved up by 1.57 eV, which makes the least direct gap 5.03 eV, as in HSE06. That is also its band gap.", "The transition across r²SCAN+rVV10's least direct gap, at the zone-boundary point k = (0, 0.5, 0), is forbidden or nearly so: its Kane energy 2|p|²/m is under 0.01 eV. The first transition at that point whose mean Kane energy is 1 eV or more lies 1.80 eV higher.", "Some polarisation reaches 1 per μm at 5.12 eV, and at 5.69 eV all of them do, a spread of 0.57 eV. By axis, it is first reached at 5.12 eV along a, 5.27 eV along b and 5.69 eV along c.", "Up to 12 eV, the mean ε₂, smoothed by 0.1 eV, has peaks of 2.5 at 6.0 eV, 5.5 at 7.2 eV and 4.8 at 9.5 eV.", "The remaining notes are on the crystal's structure and ground state.", "The crystal lies 49 meV per atom above another structure of this formula, one from our own calculations in space group P2_1/c.", "Another structure of this formula, one from the Materials Project in space group P2_1/c, lies 32 meV per atom below the crystal."]}, "run_times": {"this_property": ["HSE06 single point with band energies (20 atoms, 24 k-points, bands at 4 k-points): 23 s on 16 vCPUs (Intel Xeon).", "r²SCAN+rVV10 single point with independent-particle optics (20 atoms, 60 k-points, 30-point k-mesh for the optics, 160 bands, k·p interpolation between the k-points): 5.0 min on 4 vCPUs (Intel Xeon).", "r²SCAN+rVV10 single point with independent-particle optics (20 atoms, 60 k-points, 1 k-point for the optics, 52 empty bands): 88 s on 4 vCPUs (Intel Xeon).", "Together these used 32 vCPU-minutes."]}}